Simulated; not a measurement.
{"formula": "LaTa3O9", "space_group": "P2_1/m", "property": "effective masses", "method": {"name": "r²SCAN without spin–orbit coupling or phonons, as the bare bands' conductivity masses, averaged over each edge's carriers at 300 K", "program": "The DFT code and BoltzTraP2 26.3.1", "known_error": "We have no test on bands as narrow as its holes', whose masses depend strongly on the functional, and whose real carriers often hop as small polarons, while in our tests the electrons' masses of 12 semiconductors were 8% off HSE06's."}, "notes": ["A carrier's mass is the harmonic mean over directions.", "The distance to the next band is the least at one k-point, among the states within 0.1 eV of the edge.", "Spin–orbit coupling on its heavy atoms can change the masses markedly.", "Coordinates of k are in the reciprocal axes of the conventional cell.", "The remaining notes are on the crystal's structure and ground state.", "In a wide-gap oxide of Ti, V, Nb, Ta, Mo or W, the gap in r²SCAN is typically 0 to 15% below the measured edge of absorption, by our tests."], "caution": "Some of these results are doubtful; see the notes after them.", "values": {"electron_mass_mₑ": 0.88, "electron_masses_by_direction_mₑ": {"along b": 0.53, "at 18° from c": 0.95, "at 18° from the normal to the bc plane": 2.2}, "electron_density_of_states_mass_mₑ": 1.1, "effective_density_of_conduction_states_at_300_K_per_cm3": 2.7e+19, "conduction_bottom_at": "zone-boundary point k = (0, 0, 0.5)", "distance_to_the_next_conduction_band_eV": 0.2, "hole_mass_mₑ": 4.9, "hole_masses_by_direction_mₑ": {"along b": 3.3, "at 29° from the normal to the ab plane": 3.7, "at 29° from a": 27}, "hole_density_of_states_mass_mₑ": 12, "effective_density_of_valence_states_at_300_K_per_cm3": 1e+21, "valence_top_at": "near k = (0.18, 0.29, −0.15)", "distance_to_the_next_valence_band_eV": 0.0}, "structure": {"cell": {"a": 5.489, "b": 7.6, "c": 8.212, "beta": 92.32}, "sites": [["La", "2e", 0.0332, 0.25, 0.4348], ["Ta", "2a", 0, 0, 0], ["Ta", "4f", 0.4751, 0.0068, 0.6999], ["O", "2e", 0.0785, 0.25, 0.9875], ["O", "2e", 0.3637, 0.25, 0.6641], ["O", "2e", 0.449, 0.25, 0.3121], ["O", "4f", 0.1595, 0.5504, 0.7888], ["O", "4f", 0.27, 0.535, 0.4682], ["O", "4f", 0.3126, 0.5449, 0.1237]], "relaxed_in": "r²SCAN", "starting_structure": "a calculated one from the Alexandria database"}, "ground_state": {"method": "r²SCAN", "program": "dft", "energy_above_hull_meV_per_atom": 0, "magnetic_order": "none"}, "notes_on_the_results": {"notes": ["A check of the slopes at some points suggests that the interpolation makes the holes about 7% too light."]}, "run_times": {"this_property": ["r²SCAN single point with band energies, 6 runs (26 atoms, 24 k-points): from 11 s (bands at 52 k-points) to 36 s (bands at 320 k-points) on 16 vCPUs (AMD EPYC), summing to 2.5 min.", "r²SCAN single point with band energies (26 atoms, 24 k-points, bands at 1 k-point): 13 s on 4 vCPUs (AMD EPYC).", "BoltzTraP2, band interpolation and Boltzmann transport (26 atoms, 10 bands, 819 irreducible k-points): 25 s on 4 vCPUs (Intel Xeon).", "Together these used 42 vCPU-minutes."]}}